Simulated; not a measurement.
{"material": "amorphous SiO₂/largely crystalline HfO₂ with an oxide layer of 75% Pb and 25% Th", "family": "dipole layers between amorphous silica and largely crystalline hafnia", "design": {"dopant": "Pb", "codopant": "Th", "share": 25}, "added_cations_1e14_per_cm2": {"Pb": 5.44, "Th": 1.81}, "method": "Learned potentials made this structure. NEP89 quenched the two films, and PET-MAD relaxed them, and then, with every mass set to 25 u, melted the middle of the stack at 5000 K, held it at 3200 K for 4.5 ps, cooled it to 1400 K in 9 ps and then to 100 K, and relaxed it. r²SCAN at 500 eV (PAW, Γ point, dipole correction) then relaxed it for up to 12 steps, towards 0.12 eV/Å. Atoms tagged 0 stayed where the potentials put them, and those tagged 2 moved as one body. The undoped stacks' and crystalline oxides' values were calculated beforehand in the DFT code, with the same PAW files. A threshold shift is the vacuum step of a blank, which is the same stack with a layer of HfO₂, less this stack's.", "check_against_measurements": "This method missed its check: for six elements, differences between mean shifts were 0.32 V off, where 0.25 was allowed and predicting no change gives 0.44. That supports a large change's direction, and not its size. The other quantities are unchecked. No measured shift was compared for Pb. No measured shift was compared for Th.", "limits": "There is no silicon channel, gate metal or fixed charge, and the layer was put at the interface by hand. The potentials have no explicit long-range electrostatics. PET-MAD's energies favour large dipoles more than r²SCAN's do, so it probably exaggerates differences between layers. The slab's free faces can set its gap. The melt's height is fixed by an assumed volume for each oxide, which the added thickness mostly repeats.", "note": "This is one small glass. Its step scatters from glass to glass by 0.6 to 1.2 V, depending on the layer, so only the mean of many is a prediction. A state's shares are as the DFT code divides it among the atoms, and another division would give other shares.", "zero_of_the_shifts": "The blank only adds HfO₂ to HfO₂, which should shift nothing, yet its vacuum step lies 0.26 ± 0.05 V from that of the stack with no layer, for an unknown cause. So the zero of these shifts is unsure by about that much, and those from the blank were mostly more negative than the measured ones.", "threshold_shift_of_all_cells_V": {"mean": -0.705, "standard_error": 0.078, "cells": 128, "mean_from_the_stack_with_no_layer": -0.44}, "r2SCAN": {"vacuum_step_hafnia_less_silica_eV": -1.731, "slab_gap_eV": 3.224, "highest_filled_state_shares": {"O": 0.72, "Si": 0.02, "Hf": 0.02, "Pb": 0.24, "Th": 0.01}, "lowest_empty_state_shares": {"O": 0.36, "Si": 0.02, "Hf": 0.01, "Pb": 0.6, "Th": 0.01}, "threshold_shift_V": 0.211, "largest_force_left_eV_per_angstrom": 0.262, "dopants": {"Pb": {"effective_coordination_number": 3.2, "oxygen_bond_angstrom": 2.336, "share_of_its_oxygens_on_Si": 0.39, "share_of_its_oxygens_on_Hf": 0.61}, "Th": {"effective_coordination_number": 5.57, "oxygen_bond_angstrom": 2.34, "share_of_its_oxygens_on_Si": 0.33, "share_of_its_oxygens_on_Hf": 0.67}}, "Si_O_Si_bridges": 41, "oxygens_on_one_Si": 14, "O_O_bonds": 0}, "structure_from_the_learned_potentials": {"cell_angstrom": [10.5, 10.5, 30.0], "elements": "O Si O Si O O O Si O O Si Si O O Si Si O Si O Si O O O O O O Si O O Si Si O Si O O O O O O O O O Si O Si Si Si Si O O O O O O O O Si Si O O O O Si Si O O Si O O O O Si O O Hf O Hf O O O O O O O Hf Hf O Hf O O O O O O O O O O O Hf O Hf O O O Hf Hf O Hf O Hf O O O O Hf O O O O O Hf Hf Hf O Hf O Hf O O O O O Hf Hf O Hf Hf Hf O Hf O Hf O Pb O O O Th O Pb Pb Pb Pb Pb O O O O O Th O", "tags": "100110101110011100010110001110011100100000011001011110001000101100111110121121111111111222122111222222212111222122212121222111112221211222211122111111111111111111", "positions_angstrom": [[7.391, 0.023, 10.626], [8.084, 5.656, 6.715], [2.458, 1.23, 7.912], [1.044, 0.801, 11.808], [4.345, 6.169, 9.979], [4.621, 7.228, 5.621], [2.554, 3.049, 9.964], [8.967, 0.831, 7.3], [6.012, 8.121, 10.713], [6.414, 5.456, 11.48], [2.567, 3.182, 11.59], [7.81, 8.662, 6.917], [7.625, 8.585, 8.55], [8.463, 5.032, 13.08], [5.347, 6.656, 11.141], [6.678, 9.278, 9.725], [8.011, 5.58, 8.344], [2.859, 3.557, 5.883], [8.404, 7.239, 6.389], [2.552, 6.378, 12.134], [5.014, 1.647, 7.358], [3.385, 0.892, 14.811], [7.57, 2.826, 11.692], [6.356, 9.006, 6.285], [0.539, 3.223, 8.08], [4.599, 8.04, 8.084], [6.733, 1.515, 11.16], [8.868, 4.683, 10.502], [10.045, 7.664, 19.214], [5.016, 5.669, 6.035], [3.93, 6.607, 8.51], [10.151, 0.055, 11.253], [1.24, 7.371, 9.361], [4.172, 6.812, 12.319], [9.648, 1.973, 6.351], [4.716, 5.544, 7.612], [1.711, 0.581, 10.324], [10.43, 6.488, 9.068], [6.643, 5.344, 5.951], [5.637, 10.237, 8.874], [2.336, 6.854, 8.268], [2.965, 3.714, 7.494], [6.07, 1.26, 8.505], [5.934, 0.984, 12.433], [6.583, 7.365, 17.413], [10.417, 3.417, 6.561], [4.815, 8.59, 6.555], [2.157, 10.337, 14.577], [9.85, 0.458, 8.594], [8.673, 7.219, 10.742], [4.998, 2.068, 16.369], [1.175, 2.391, 12.11], [1.818, 7.162, 10.879], [3.967, 4.629, 5.288], [7.546, 1.38, 7.858], [0.984, 8.976, 9.16], [10.375, 9.972, 16.353], [3.644, 0.997, 6.77], [3.87, 9.921, 6.34], [9.304, 4.615, 6.331], [3.735, 2.6, 12.526], [1.226, 3.705, 5.579], [8.947, 6.068, 9.632], [7.796, 4.47, 11.716], [8.76, 9.914, 6.512], [3.258, 1.998, 5.523], [0.356, 10.351, 9.701], [3.086, 7.801, 18.899], [5.956, 2.119, 9.863], [2.446, 4.77, 11.87], [2.622, 8.874, 15.0], [2.073, 2.758, 8.446], [1.129, 0.445, 15.749], [3.148, 9.176, 22.891], [6.657, 6.358, 20.675], [9.251, 0.337, 17.222], [1.396, 8.062, 23.176], [1.44, 7.72, 21.03], [10.43, 10.297, 19.638], [5.008, 2.616, 20.969], [8.229, 7.901, 21.013], [1.273, 5.577, 16.911], [2.688, 10.205, 19.881], [5.915, 3.61, 14.245], [3.298, 1.508, 20.605], [1.658, 4.125, 18.281], [7.107, 1.868, 18.562], [10.147, 0.149, 24.279], [8.395, 4.247, 24.705], [4.894, 4.246, 24.712], [9.618, 9.389, 15.053], [8.398, 1.441, 24.654], [1.398, 9.501, 24.703], [3.337, 5.24, 18.617], [3.17, 2.471, 18.783], [1.973, 3.003, 16.621], [10.146, 9.176, 22.89], [8.395, 9.498, 24.705], [4.896, 6.689, 24.655], [3.148, 5.396, 24.281], [10.143, 1.399, 22.694], [3.148, 0.146, 24.282], [1.393, 6.69, 24.648], [6.591, 9.908, 19.242], [1.392, 1.442, 24.651], [10.025, 1.628, 20.547], [10.087, 6.285, 20.625], [1.55, 10.45, 13.082], [6.646, 0.147, 24.281], [3.149, 3.927, 22.89], [8.394, 2.811, 23.179], [4.257, 10.387, 17.785], [6.642, 3.928, 22.891], [3.148, 1.4, 22.699], [4.897, 9.497, 24.708], [5.094, 1.944, 13.99], [6.641, 6.65, 22.699], [10.442, 2.874, 18.89], [6.644, 9.178, 22.889], [1.419, 2.295, 21.078], [10.146, 6.649, 22.695], [8.395, 8.062, 23.179], [6.645, 5.396, 24.283], [1.274, 8.876, 19.309], [1.257, 5.264, 20.128], [3.252, 1.472, 16.899], [4.921, 0.176, 20.842], [4.634, 9.208, 19.541], [1.399, 4.248, 24.705], [3.147, 6.65, 22.697], [4.9, 1.44, 24.657], [8.352, 2.635, 21.07], [8.398, 6.688, 24.649], [3.195, 6.327, 20.432], [8.584, 9.163, 19.448], [10.147, 3.925, 22.89], [4.896, 8.06, 23.18], [1.398, 2.811, 23.177], [10.147, 5.396, 24.278], [7.816, 8.466, 17.511], [6.711, 1.26, 20.528], [6.765, 5.874, 16.855], [4.895, 2.809, 23.182], [6.645, 1.402, 22.697], [6.013, 5.721, 14.582], [5.366, 8.194, 16.671], [8.34, 5.385, 20.28], [6.702, 0.577, 14.861], [2.915, 7.252, 16.486], [1.624, 6.607, 13.434], [5.263, 4.007, 18.589], [9.619, 6.951, 12.784], [8.099, 10.0, 13.494], [8.909, 2.67, 17.316], [1.806, 4.485, 14.754], [3.727, 5.624, 15.374], [4.967, 5.295, 20.634], [4.729, 7.829, 21.062], [8.398, 0.182, 20.78], [6.086, 7.302, 18.994], [6.463, 0.087, 16.976], [0.842, 8.969, 17.28]]}, "structure_after_r2SCAN": {"cell_angstrom": [10.5, 10.5, 30.0], "elements": "O Si O Si O O O Si O O Si Si O O Si Si O Si O Si O O O O O O Si O O Si Si O Si O O O O O O O O O Si O Si Si Si Si O O O O O O O O Si Si O O O O Si Si O O Si O O O O Si O O Hf O Hf O O O O O O O Hf Hf O Hf O O O O O O O O O O O Hf O Hf O O O Hf Hf O Hf O Hf O O O O Hf O O O O O Hf Hf Hf O Hf O Hf O O O O O Hf Hf O Hf Hf Hf O Hf O Hf O Pb O O O Th O Pb Pb Pb Pb Pb O O O O O Th O", "tags": "100110101110011100010110001110011100100000011001011110001000101100111110121121111111111222122111222222212111222122212121222111112221211222211122111111111111111111", "positions_angstrom": [[7.322, 0.013, 10.696], [8.084, 5.656, 6.715], [2.458, 1.23, 7.912], [0.882, 0.856, 11.749], [4.321, 6.151, 9.976], [4.621, 7.228, 5.621], [2.48, 3.128, 9.956], [8.967, 0.831, 7.3], [5.972, 8.12, 10.697], [6.386, 5.454, 11.466], [2.398, 3.238, 11.566], [7.81, 8.662, 6.917], [7.625, 8.585, 8.55], [8.418, 5.103, 13.078], [5.319, 6.646, 11.13], [6.67, 9.279, 9.724], [8.011, 5.58, 8.344], [2.859, 3.557, 5.883], [8.404, 7.239, 6.389], [2.508, 6.423, 12.186], [5.014, 1.647, 7.358], [2.821, 1.118, 14.808], [7.552, 2.859, 11.705], [6.356, 9.006, 6.285], [0.539, 3.223, 8.08], [4.599, 8.04, 8.084], [6.71, 1.554, 11.181], [8.864, 4.695, 10.514], [9.331, 7.824, 19.093], [5.016, 5.669, 6.035], [3.93, 6.607, 8.51], [10.047, 0.059, 11.164], [1.24, 7.372, 9.368], [4.146, 6.814, 12.31], [9.648, 1.973, 6.351], [4.716, 5.544, 7.612], [1.64, 0.642, 10.304], [10.43, 6.488, 9.068], [6.643, 5.344, 5.951], [5.637, 10.237, 8.874], [2.336, 6.854, 8.268], [2.965, 3.714, 7.494], [6.07, 1.26, 8.505], [5.873, 1.059, 12.458], [6.053, 7.456, 17.312], [10.417, 3.417, 6.561], [4.815, 8.59, 6.555], [1.656, 10.488, 14.555], [9.85, 0.458, 8.594], [8.632, 7.234, 10.714], [4.53, 2.21, 16.376], [0.998, 2.452, 12.056], [1.785, 7.174, 10.906], [3.967, 4.629, 5.288], [7.546, 1.38, 7.858], [0.984, 8.976, 9.16], [9.6, 10.242, 16.057], [3.644, 0.997, 6.77], [3.87, 9.921, 6.34], [9.304, 4.615, 6.331], [3.569, 2.592, 12.443], [1.226, 3.705, 5.579], [8.946, 6.068, 9.629], [7.783, 4.499, 11.723], [8.76, 9.914, 6.512], [3.258, 1.998, 5.523], [0.329, 10.339, 9.688], [2.371, 7.978, 18.725], [5.959, 2.128, 9.858], [2.32, 4.813, 11.936], [2.132, 9.087, 15.14], [2.073, 2.758, 8.446], [0.382, 0.601, 15.404], [2.419, 9.366, 22.786], [5.967, 6.485, 20.59], [8.483, 0.726, 16.802], [0.667, 8.252, 23.072], [0.718, 7.933, 20.892], [9.677, 10.474, 19.507], [4.293, 2.787, 20.856], [7.54, 8.034, 20.951], [0.728, 5.647, 16.73], [1.953, 10.413, 19.655], [5.782, 3.435, 14.319], [2.553, 1.654, 20.514], [1.011, 4.273, 18.163], [6.51, 2.002, 18.539], [9.418, 0.339, 24.174], [7.666, 4.436, 24.6], [4.165, 4.436, 24.608], [8.832, 9.517, 14.831], [7.669, 1.63, 24.549], [0.669, 9.69, 24.598], [2.673, 5.395, 18.562], [2.574, 2.658, 18.727], [1.38, 3.066, 16.566], [9.416, 9.366, 22.785], [7.666, 9.688, 24.6], [4.166, 6.879, 24.551], [2.418, 5.586, 24.176], [9.414, 1.589, 22.59], [2.419, 0.335, 24.177], [0.664, 6.88, 24.543], [5.889, 10.038, 19.222], [0.663, 1.632, 24.547], [9.298, 1.805, 20.424], [9.406, 6.468, 20.524], [1.378, 10.442, 12.968], [5.917, 0.337, 24.177], [2.42, 4.116, 22.786], [7.665, 3.001, 23.074], [3.718, 10.5, 17.648], [5.913, 4.117, 22.787], [2.419, 1.589, 22.594], [4.168, 9.687, 24.604], [4.72, 1.918, 13.959], [5.912, 6.84, 22.595], [9.749, 3.072, 18.773], [5.914, 9.368, 22.784], [0.688, 2.46, 20.968], [9.417, 6.838, 22.59], [7.666, 8.252, 23.074], [5.916, 5.585, 24.178], [0.53, 9.058, 19.041], [0.557, 5.446, 20.013], [2.786, 1.635, 16.849], [4.159, 0.345, 20.755], [3.894, 9.399, 19.426], [0.67, 4.438, 24.6], [2.418, 6.839, 22.593], [4.17, 1.63, 24.553], [7.631, 2.792, 20.974], [7.668, 6.877, 24.544], [2.461, 6.536, 20.32], [7.874, 9.298, 19.436], [9.418, 4.114, 22.785], [4.167, 8.249, 23.076], [0.669, 3.0, 23.073], [9.418, 5.586, 24.174], [7.163, 8.691, 17.443], [6.012, 1.379, 20.466], [6.485, 6.02, 16.771], [4.166, 2.999, 23.077], [5.916, 1.591, 22.593], [5.622, 5.577, 14.612], [4.751, 8.064, 16.524], [7.662, 5.537, 20.23], [5.742, 0.273, 14.805], [2.519, 7.212, 16.276], [1.694, 6.727, 13.541], [4.564, 4.103, 18.731], [9.504, 7.059, 12.768], [7.06, 9.589, 13.437], [8.155, 3.06, 17.227], [1.324, 4.441, 14.696], [3.367, 5.417, 15.427], [4.232, 5.499, 20.633], [4.01, 8.023, 20.93], [7.696, 0.317, 20.767], [5.51, 7.387, 18.876], [5.966, 0.289, 16.945], [-0.062, 9.317, 17.138]]}, "run_times": ["melt and quench of 2 cells with the learned potential PET-MAD, 64 runs (162 atoms): 2,107 to 6,017 s each on 4 vCPUs (AMD EPYC, Intel Xeon).", "r²SCAN relaxation, 128 runs (162 atoms): 150 to 1,161 s each on 16 vCPUs (AMD EPYC, Intel Xeon).", "HSE06 single point, 4 runs (162 atoms): 513 to 1,019 s each on 16 vCPUs (AMD EPYC, Intel Xeon)."]}